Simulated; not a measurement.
{"formula": "BaZnOS", "space_group": "Cmcm", "property": "an insulator's gap by self-consistent GW, with excitons in the screening", "method": {"name": "QSGW with the vertex, starting from the crystal as relaxed in r²SCAN", "program": "VASP 6.6.1; our DFT code", "as_run": ["QSGW with the vertex, by VASP on top of our DFT code's G₀W₀, on the structure that r²SCAN relaxed in our DFT code, without spin–orbit coupling or phonons. Starting from HSE06, the levels and orbitals are iterated in both G and the screening, first plainly and then with the attraction between electrons and holes in the screening."], "by_quantity": ["band gap, least direct gap: QSGW with the vertex"], "in_general": "Quasiparticle self-consistent GW, with a vertex that adds the attraction between electrons and holes to its screening, and so removes most of plain QSGW's excess. A like method missed measured gaps by 0.3 eV on average over 101 crystals (Großmann and colleagues, 2025). Spin–orbit coupling and phonons, which both narrow gaps, are left out. Our DFT code calculates the first step and VASP the further cycles. Our own scripts extrapolate the first step in plane waves and k-points, add the cycles' change, corrected for their coarse mesh, and interpolate onto denser bands.", "caveats": ["The vertex's step is from 6 k-points, with 34 filled bands and 49 empty ones. The numerical error is about ±0.24 eV, its largest part from the vertex's bands and cycles."]}, "notes": ["QSGW with the vertex, by VASP on top of our DFT code's G₀W₀, on the structure that r²SCAN relaxed in our DFT code, without spin–orbit coupling or phonons. Starting from HSE06, the levels and orbitals are iterated in both G and the screening, first plainly and then with the attraction between electrons and holes in the screening.", "The attraction between electrons and holes makes the electrons screen more strongly, and that is what narrows the gap."], "structure": {"cell": {"a": 3.954, "b": 12.904, "c": 6.124}, "sites": [["Ba", "4c", 0, 0.3926, 0.25], ["Zn", "4c", 0, 0.0971, 0.25], ["O", "4a", 0, 0, 0], ["S", "4c", 0, 0.6918, 0.25]], "relaxed_in": "r²SCAN", "starting_structure": "a measured one from the Crystallography Open Database"}, "values": {"band_gap_by_QSGW_with_the_vertex_in_eV": 4.41, "least_direct_gap_by_QSGW_with_the_vertex_in_eV": 4.6}, "notes_on_the_results": {"notes": ["Band gap by QSGW with the vertex: 4.41 eV, indirect, from Γ to the zone-boundary point k = (0, 1, 0). The least direct gap is 4.60 eV, at Γ. Here k is in the reciprocal axes of the conventional cell.", "Between the two edge states HSE06 gives a gap of 3.41 eV, one step of GW from it gives 4.30, QSGW gives 4.86 and QSGW with the vertex gives 4.41."], "on_the_method": {"uncertainty_of_the_calculation": {"band gap": "0.24 eV"}}}, "run_times": {"this_calculation": ["Our DFT code, G₀W₀@HSE06 quasiparticle energies with their ground state, 2 runs (8 atoms, 389 bands, 100 eV screening cutoff): 40 s (12 k-points) and 77 s (36 k-points) on 4 vCPUs (Intel Xeon).", "Our DFT code, G₀W₀@r²SCAN quasiparticle energies with their ground state, 3 runs (8 atoms, 6 k-points): from 12 s (389 bands, 100 eV screening cutoff) to 39 s (794 bands, 165 eV screening cutoff) on 4 vCPUs (Intel Xeon), summing to 70 s.", "Our DFT code, G₀W₀@r²SCAN quasiparticle energies with their ground state (8 atoms, 6 k-points, 1,529 bands, 260 eV screening cutoff): 23 s on 16 vCPUs (AMD EPYC).", "Our DFT code, r²SCAN single point with band energies, 2 runs (8 atoms, 60 k-points): 5 s (bands at 5 k-points) and 10 s (bands at 11 k-points) on 4 vCPUs."]}}